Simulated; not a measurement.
{"formula": "Rb2AgVS4", "space_group": "Fddd", "property": "relaxed structure and ground state", "method": {"name": "PBE", "program": "VASP 6.6.1", "in_general": "The crystal is relaxed with density functional theory in VASP, a plane-wave PAW code, using PBE, a GGA functional, with spin. DFT starts from a learned potential's guess (PET-MAD or PET-OMat) where that lies near the starting structure, and from the starting structure too where the guess goes far. A few collinear magnetic orders are tried wherever a moment survives, and the relaxation keeps the starting symmetry unless such an order lowers it. All this is at 0 K, for perfectly ordered crystals, without zero-point energy, spin–orbit coupling, a Hubbard U or long-range dispersion forces. VASP gives the energies, forces and stresses, and our own optimiser moves the atoms and the cell, with the stress corrected for the finite cutoff."}, "values": {"volume_Å3_per_atom": 29.8, "density_g_per_cm3": 3.19, "formation_energy_eV_per_atom": -0.975, "band_gap_eV": 1.35, "least_direct_gap_eV": 1.48, "magnetic_order": "none"}, "structure": {"origin_choice": 2, "cell": {"a": 5.834, "b": 13.752, "c": 23.774}, "sites": [["Rb", "16g", 0.125, 0.125, 0.446], ["Ag", "8a", 0.125, 0.125, 0.125], ["V", "8b", 0.125, 0.125, 0.625], ["S", "32h", 0.0783, 0.2799, 0.9291]], "relaxed_in": "PBE", "starting_structure": "a measured one from the Crystallography Open Database", "before_relaxation": {"space_group": "Fddd", "origin_choice": 2, "cell": {"a": 5.82, "b": 13.359, "c": 23.184}, "sites": [["Rb", "16g", 0.125, 0.125, 0.4451], ["Ag", "8a", 0.125, 0.125, 0.125], ["V", "8b", 0.125, 0.125, 0.625], ["S", "32h", 0.0785, 0.2775, 0.9302]]}}, "measured": ["Measured at an unlisted temperature: a = 5.820 Å, b = 13.359 Å and c = 23.184 Å (Bensch and Dürichen, Chemische Berichte, 1996; COD 1509519). The relaxed volume is 5.8% larger. In the measured cell, the relaxed fractional coordinates put every atom within 0.05 Å of its measured place."], "notes_on_the_results": {"notes": ["Relaxed Rb₂AgVS₄: space group Fddd, 16 atoms in the primitive cell, 29.80 Å³ per atom, 3.19 g/cm³", "Neighbours: Rb has 8 S at 3.42 to 3.86 Å. Ag has 4 S at 2.52 Å and 2 V at 2.92 Å [AgS₄ tetrahedron, angles 93 to 119°]. V has 4 S at 2.18 Å and 2 Ag at 2.92 Å [VS₄ tetrahedron, angles 106 to 114°]. S has 1 V at 2.18 Å, 1 Ag at 2.52 Å (V–S–Ag 76°) and 4 Rb at 3.42 to 3.86 Å.", "Formation energy: −0.975 eV per atom, from bcc Rb (space group Im-3m), fcc Ag (space group Fm-3m), bcc V (space group Im-3m) and orthorhombic S₈ (space group Fddd).", "Magnetism: no moments survive from a start with parallel spins.", "Band gap (PBE): 1.35 eV, indirect, from a point near k = (0.5, 0, 0.05) to Γ. The least direct gap is 1.48 eV, at a point near k = (0.48, 0, 0). Here k is in the reciprocal axes of the conventional cell."]}, "run_times": {"this_calculation": ["VASP, PBE single point, 2 runs (16 atoms): 82 s (48 k-points) and 87 s (15 k-points, spin-polarised, light settings) on 32 vCPUs (AMD EPYC).", "The learned potential PET-OMat, finite-difference Hessian to precondition DFT's relaxation (16 atoms): 10 s on 4 vCPUs (AMD EPYC).", "VASP, PBE relaxation (16 atoms, 15 k-points, 3 steps): 1.9 min on 32 vCPUs (AMD EPYC).", "VASP, PBE single point with band energies (16 atoms, 20 k-points, bands at 126 k-points): 7.5 min on 32 vCPUs (AMD EPYC).", "Together these used 6.6 vCPU-hours."]}}